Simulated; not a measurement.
{"property": "adsorption energy", "adsorbate": "hexyne", "adsorbate_name": "3-hexyne", "adsorbate_formula": "C6H10", "surface": "bare Mo(110)", "series": ["Adsorption of hexyne on the close-packed faces of bare metals, changing the metal", "Adsorption of hexyne on the metals, nitrides and oxides that meet in selective deposition, changing the surface"], "definition": "The energy of the slab with one adsorbate, less those of the relaxed clean slab and the free adsorbate, so that a negative one means binding. It has no zero-point, thermal or spin–orbit term.", "method": "Plane-wave PAW DFT in our DFT code, with a dipole correction and Gaussian smearing of 0.2 eV, extrapolated to none. r²SCAN+rVV10 relaxed the slabs at a cutoff of 570 eV with a Γ-centred 3×3 mesh. rev-vdW-DF2 and vdW-DF2 each relaxed the lowest structure and its references again, with no search of its own (so a looser form may be lower in it) and with the slab scaled to its own lattice, at 510 eV (570 for vdW-DF2). VASP 6.6.1 repeated the main single points at 600 eV, from two starts of the spins and with a free moment. In at least one of VASP's single points the second start didn't finish, so the first was taken. The free adsorbate is in a box, at Γ with 0.01 eV of smearing, relaxed from a conformer that the learned potential OrbMol chose. Our DFT code's cutoffs are the middle of a smooth edge, and its single points have its search for lower electronic states. The slab's runs have no spin.", "slab": "The slab was cut from the bulk crystal, with 4 atomic layers. The lowest 2 are held at the bulk's places. Its cell has 64 Mo, and one adsorbate on one side, which is 0.89 per nm².", "search": "The learned potential PET-MAD with D3 and another learned potential proposed poses from 240 starts and 48 further moves. DFT took a few steps in 7 trials, and went on to relax 2. The search was for the whole molecule, and didn't look for its reactions, whose products may lie much lower. Starts were put in contact, so a barrier may lie between the gas and a structure here.", "known_errors": "Against 16 measured energies of NH₃ and small organic molecules on Cu, Ag, Au and Pt, r²SCAN+rVV10 failed our check. It missed them by 0.22 eV on average (31% of their mean), always binding too strongly, and changes between like cases by 0.22 eV (42%). The other methods' errors in the energies were 11% in rev-vdW-DF2, 34% in vdW-DF2 and 55% in RPBE (4 cases). Against the RPA on its own structures, on Cu, Ru, Mo and TiN, r²SCAN+rVV10 bound molecules more strongly by 0.42 eV on average (44%, in 38 cases), and atoms and radicals by 0.45 eV (12%, in 17). rev-vdW-DF2 did so by 21% and 13%. In 70 random cases, two searches that were at least as thorough as this one differed by over 0.05 eV in five (by up to 1.2 eV, or about 50%), and in a sixth only one of them found a minimum with the molecule whole. So a lower structure is missed in a few per cent or more. In 25 cases, 1.3 to 2 times the area moved the energy by 0.02 eV on average (1%), and 0.19 at most. On ten metallic faces two more held layers moved CO's and O's energies by 0.06 eV on average (2%), and by 0.13 at most.", "adsorption_energy_eV": {"r²SCAN+rVV10": -4.51, "rev-vdW-DF2": -4.14, "vdW-DF2": -2.73, "r²SCAN+rVV10 in VASP": -4.53}, "agreement": "The 3 functionals agree on the sign. They span 1.78 eV, or 39% of r²SCAN+rVV10's value.", "log10_of_the_desorption_rate_per_s": {"about": "Only an estimate, which takes the binding energy for the barrier. Its prefactor of 1e16 per second is assumed, and could be off by two or three powers of ten. Each 0.1 eV of error in the energy is about another, and r²SCAN+rVV10 mostly binds too strongly, so the true rate is probably higher, and may lie outside the range. A reaction may come first.", "150 °C": {"r²SCAN+rVV10": -38, "range_over_the_functionals": [-38, -17]}, "300 °C": {"r²SCAN+rVV10": -24, "range_over_the_functionals": [-24, -8]}}, "in_r²SCAN+rVV10": {"geometry": {"about": "A bond here is a distance within 0.4 Å of the sum of two covalent radii, or 0.3 Å with H.", "binding": "2 of its C are each bonded to 3 Mo of the surface.", "bonds_to_the_surface": {"adsorbate C (which had bonds to 2 C) to surface Mo": {"ang": [2.14, 2.14, 2.31, 2.31, 2.32, 2.32], "bond_index_ICOBI": [0.57, 0.57, 0.31, 0.3, 0.3, 0.3]}}, "height_of_its_lowest_C_over_the_outermost_Mo_ang": 1.56, "its_most_changed_bonds_free_and_adsorbed_ang": {"C–C": [[1.205, 1.411], [1.453, 1.512], [1.453, 1.511], [1.532, 1.523]], "C–H": [[1.095, 1.12], [1.095, 1.119], [1.09, 1.094], [1.09, 1.093]]}, "largest_move_in_the_slab_but_for_H_ang": {"Mo": 0.08}, "shortest_distance_to_its_periodic_images_ang": 5.78}, "parts_of_the_energy_eV": {"straining_the_slab": 0.12, "straining_the_adsorbate": 3.26, "between_its_periodic_images_without_the_slab": 0.01, "joining_the_two_in_those_shapes": -7.9}, "rVV10's_term_within_the_whole_eV": -0.64, "bader_charges_e": {"net_on_the_adsorbate's_atoms": -1.14, "at_its_closest_bonds_before_and_after": {"adsorbate C (which had bonds to 2 C)": [-0.21, -0.62], "surface Mo": [-0.07, 0.3]}}, "dipole_of_the_free_adsorbate_debye": 0.13, "work_function_clean_and_covered_eV": [4.74, 3.93], "d_band_centre_of_the_clean_site_from_the_fermi_level_eV": {"Mo": -0.22}, "other_relaxed_structures": [{"binding": "2 of its C are each bonded to 3 Mo of the surface.", "closest_bonds": ["adsorbate C (which had bonds to 2 C) to surface Mo, 2.14 Å", "adsorbate C (which had bonds to 2 C) to surface Mo, 2.17 Å"], "energy_from_the_same_zero_eV": -4.44}], "structure": {"about": "In Å, from the slab's nearest atom, with z along the outward normal.", "cell_ang": [[10.891, 0.0, 0.0], [-3.63, 10.268, 0.0], [0.0, 0.0, 31.0]], "adsorbate": ["C -2.33 3.16 3.59", "C -3.15 2.25 2.68", "C -2.40 1.70 1.49", "C -1.25 0.89 1.49", "C -0.49 0.34 2.68", "C -1.30 -0.57 3.59", "H -1.54 2.61 4.09", "H -2.96 3.62 4.35", "H -1.87 3.96 3.00", "H -4.03 2.83 2.31", "H -3.61 1.42 3.24", "H 0.38 -0.25 2.30", "H -0.03 1.17 3.23", "H -2.09 -0.01 4.10", "H -0.66 -1.03 4.35", "H -1.78 -1.36 3.01"], "nearest_atoms_of_the_slab": ["Mo 0.00 0.00 0.00", "Mo -3.66 2.59 0.00", "Mo -0.90 2.60 -0.03", "Mo -2.75 -0.01 -0.03", "Mo -1.83 5.15 -0.08", "Mo -1.82 -2.57 -0.08", "Mo 2.72 0.01 -0.09", "Mo -6.38 2.58 -0.09", "Mo 0.90 -2.57 -0.09", "Mo -4.55 5.16 -0.09", "Mo -1.83 1.29 -2.20", "Mo 1.81 2.58 -0.08", "Mo -5.47 0.01 -0.08"]}}, "as_the_other_functionals_relaxed_it": {"rev-vdW-DF2": {"lattice_longer_by_percent": 0.1, "bond_from_its_C_to_Mo_ang": 2.15}, "vdW-DF2": {"lattice_longer_by_percent": 2.7, "bond_from_its_C_to_Mo_ang": 2.23}}, "orbital_levels_from_the_vacuum_eV": {"about": "An empty level within 1.2 eV of the vacuum is left out.", "r²SCAN+rVV10": {"free_adsorbate": {"highest_filled": -6.05}}}, "runs_below": "They are those on the slab with its adsorbate, and any that ran out of memory. The references' had like inputs, and are left out with their warnings. The first steps were stopped after six on purpose, which our DFT code can call a failure.", "run_times": ["run in our DFT code that needed more memory, 2 runs: 30 to 74 s each on 8 vCPUs (AMD EPYC).", "relaxations with a learned potential, and not DFT (80 atoms): 49 s on one shared H100.", "search for poses with the learned potential PET-MAD-S 1.6.0 and D3 (80 atoms): 641 s on 16 vCPUs (Intel Xeon).", "r²SCAN+rVV10 first steps from several poses in our DFT code, 2 runs (80 atoms): 1,211 to 1,479 s each on 8 vCPUs (AMD EPYC).", "r²SCAN+rVV10 relaxation in our DFT code, 2 runs (80 atoms): 152 to 177 s each on 8 vCPUs (AMD EPYC).", "r²SCAN+rVV10 single point in our DFT code, 2 runs (80 atoms): 185 to 457 s each on 16 vCPUs (AMD EPYC).", "rev-vdW-DF2 relaxation in our DFT code (80 atoms): 260 s on 8 vCPUs (AMD EPYC).", "rev-vdW-DF2 single point in our DFT code (80 atoms): 77 s on 16 vCPUs (AMD EPYC).", "vdW-DF2 relaxation in our DFT code (80 atoms): 316 s on 16 vCPUs (AMD EPYC).", "vdW-DF2 single point in our DFT code (80 atoms): 96 s on 16 vCPUs (AMD EPYC)."]}